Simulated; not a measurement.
{"formula": "CsSnSbF6", "space_group": "P3", "property": "effective masses", "method": {"name": "r²SCAN without spin–orbit coupling or phonons, as the bare bands' conductivity masses, averaged over each edge's carriers at 300 K", "program": "The DFT code and BoltzTraP2 26.3.1", "known_error": "We have no test on bands as narrow as its holes', whose masses depend strongly on the functional, and whose real carriers often hop as small polarons, while in our tests the electrons' masses of 12 semiconductors were 8% off HSE06's."}, "notes": ["A carrier's mass is the harmonic mean over directions.", "The distance to the next band is the least at one k-point, among the states within 0.1 eV of the edge.", "Spin–orbit coupling on its heavy atoms can change the masses markedly.", "The remaining notes are on the crystal's structure and ground state.", "The gap of a halide in r²SCAN is typically 25 to 35% too narrow, by our tests."], "structure": {"cell": {"a": 6.679, "c": 4.792}, "sites": [["Cs", "1a", 0, 0, 0], ["Sn", "1b", "1/3", "2/3", 0.4701], ["Sb", "1c", "2/3", "1/3", 0.6379], ["F", "3d", 0.0747, 0.4389, 0.7385], ["F", "3d", 0.408, 0.2702, 0.3865]], "relaxed_in": "r²SCAN", "starting_structure": "a calculated one from the Alexandria database"}, "values": {"electron_mass_mₑ": 1.2, "electron_masses_by_direction_mₑ": {"in the ab plane": 1.3, "along c": 0.99}, "electron_density_of_states_mass_mₑ": 1.8, "effective_density_of_conduction_states_at_300_K_per_cm3": 6.1e+19, "conduction_bottom_at": "K", "distance_to_the_next_conduction_band_eV": 0.53, "hole_mass_mₑ": 3.4, "hole_masses_by_direction_mₑ": {"in the ab plane": 4.3, "along c": 2.4}, "hole_density_of_states_mass_mₑ": 3.4, "effective_density_of_valence_states_at_300_K_per_cm3": 1.5e+20, "valence_top_at": "A", "distance_to_the_next_valence_band_eV": 1.06}, "ground_state": {"method": "r²SCAN", "program": "dft", "energy_above_hull_meV_per_atom": 29, "magnetic_order": "none"}, "run_times": {"this_property": ["r²SCAN single point with band energies, 2 runs (9 atoms, 48 k-points): 13 s (bands at 1 k-point) and 14 s (bands at 50 k-points) on 4 vCPUs (Intel Xeon).", "r²SCAN single point with band energies, 4 runs (9 atoms, 48 k-points): from 7 s (bands at 320 k-points) to 21 s (bands at 256 k-points) on 16 vCPUs, summing to 54 s.", "BoltzTraP2, band interpolation and Boltzmann transport (9 atoms, 2 bands, 537 irreducible k-points): 4 s on 4 vCPUs (AMD EPYC).", "Together these used 16 vCPU-minutes."]}}